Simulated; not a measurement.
{"formula": "CsCaBr3", "space_group": "Pm-3m", "property": "Seebeck coefficient against doping and temperature", "of": {"carriers": "holes"}, "method": {"name": "Boltzmann equation at a constant relaxation time, on r²SCAN's bands with spin–orbit coupling and without rVV10", "program": "The DFT code and BoltzTraP2 26.3.1", "known_error": "In our only tests with gaps over 1 eV in r²SCAN, on three oxides and TiCoSb, whose gaps reach 2.2 eV, it fell short of all 14 measured coefficients, typically by a third."}, "notes": ["BoltzTraP2 interpolated the bands from 100 k-points that symmetry leaves distinct, and misses further points near the edges by about 1 meV.", "Each mass is that of one parabolic band with as many holes and the same conductivity or Seebeck coefficient.", "While one sign of carrier conducts, the coefficient depends on how the relaxation time changes with energy, and not on its length. The second set of values has scattering in proportion to the density of states, which in doped crystals missed measurements by more, nearly always falling short, and sometimes had the wrong sign.", "Doping only moves the Fermi level in the static crystal's bands, which is crude at 10²¹ per cm³. Phonon drag and polarons are left out, and whether the crystal can be so doped or so heated isn't calculated.", "The remaining notes are on the crystal's structure and ground state.", "The gap of a halide in r²SCAN+rVV10 is typically 25 to 35% too narrow, by our tests."], "caution": "Some of these results are doubtful; see the notes after them.", "structure": {"cell": {"a": 5.656}, "sites": [["Cs", "1a", 0, 0, 0], ["Ca", "1b", 0.5, 0.5, 0.5], ["Br", "3c", 0, 0.5, 0.5]], "relaxed_in": "r²SCAN+rVV10", "starting_structure": "a calculated one from the Materials Project"}, "values": {"net_doping_per_cm3": [1e+18, 1e+19, 1e+20, 1e+21], "seebeck_coefficient_microvolt_per_K": {"300 K": [655, 458, 268, 114], "600 K": [757, 559, 362, 176], "900 K": [803, 605, 407, 214]}, "seebeck_coefficient_with_scattering_by_density_of_states_microvolt_per_K": {"300 K": [568, 371, 185, 72], "600 K": [685, 488, 293, 125], "900 K": [745, 546, 350, 164]}, "conductivity_over_relaxation_time_1e18_per_ohm_m_s": {"300 K": [0.015, 0.15, 1.5, 14], "600 K": [0.013, 0.13, 1.3, 12], "900 K": [0.011, 0.11, 1.1, 11]}, "fermi_level_below_the_valence_band_top_eV": {"300 K": [-0.13, -0.07, 0.0, 0.09], "600 K": [-0.32, -0.2, -0.08, 0.06], "900 K": [-0.54, -0.36, -0.18, 0.02]}, "conductivity_mass_in_electron_masses": {"300 K": [1.8, 1.8, 1.9, 2.1], "600 K": [2.1, 2.1, 2.1, 2.3], "900 K": [2.5, 2.5, 2.5, 2.6]}, "seebeck_mass_in_electron_masses": {"300 K": [3.5, 3.5, 3.7, 4.2], "600 K": [3.9, 3.9, 3.9, 3.9], "900 K": [3.7, 3.7, 3.7, 3.6]}, "highest_power_factor_over_relaxation_time_1e10_W_per_m_K2_s": {"300 K": 18, "600 K": 38, "900 K": 49}, "doping_at_that_power_factor_per_cm3": {"300 K": 8e+20, "600 K": 1e+21, "900 K": 1e+21}, "seebeck_coefficient_at_that_power_factor_microvolt_per_K": {"300 K": 130, "600 K": 176, "900 K": 214}, "gap_of_these_bands_eV": 5.19}, "ground_state": {"method": "r²SCAN+rVV10", "program": "dft", "energy_above_hull_meV_per_atom": 0, "magnetic_order": "none"}, "notes_on_the_results": {"notes": ["The bands have a gap of 5.19 eV, against a gap of 5.29 eV without spin–orbit coupling. Without spin–orbit coupling the ground state has a narrower gap, of 5.18 eV, but these bands' own was kept.", "Within 0.3 eV of their top, the valence bands have maxima at R (one valley, shared by 2 bands), at Γ (one valley, shared by 2 bands, 0.18 eV lower) and at R (one valley, 0.26 eV lower). Valleys with a barrier of under 15 meV between them count as one.", "The highest power factor is sought among the dopings of 10¹⁷ to 10²¹ per cm³ that give the coefficient the carriers' own sign, and leave the Fermi level within 0.5 eV of the gap. At 600 and 900 K it is still rising at one of those limits."]}, "run_times": {"this_property": ["r²SCAN single point, 2 runs (5 atoms): 4 s (54 k-points) and 7 s (256 k-points) on 4 vCPUs (AMD EPYC).", "r²SCAN single point with band energies, 2 runs (5 atoms, 54 k-points): 5 s (bands at 10 k-points) and 7 s (bands at 36 k-points) on 4 vCPUs (AMD EPYC).", "r²SCAN+SOC single point with band energies, 2 runs (5 atoms, 54 k-points): 12 s (bands at 19 k-points) and 16 s (bands at 22 k-points) on 4 vCPUs (Intel Xeon).", "r²SCAN+SOC single point with band energies (5 atoms, 54 k-points, bands at 99 k-points): 11 s on 16 vCPUs (AMD EPYC).", "BoltzTraP2, band interpolation and Boltzmann transport (5 atoms, 12 bands, 100 irreducible k-points): 5 s on 4 vCPUs (AMD EPYC).", "BoltzTraP2, band interpolation and search for valleys (5 atoms, 12 bands, 100 irreducible k-points): 3 s on 4 vCPUs (AMD EPYC).", "Together these used 6.9 vCPU-minutes."]}}